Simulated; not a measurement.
{"defect": "a dangling bond on Ge, backed by two O and one Ge", "passivant": "H", "place": "1.2 Å into the amorphous GeO₂ from interface 1, Ge(001) under GeO₂", "stack": "GeO₂ on Ge(001) (model 2)", "series": ["one dangling bond's passivants (at H100, a dangling bond on Ge, backed by two O and one Ge) in a stack of GeO₂ on Ge(001) (model 2), by the passivant", "H on the dangling bonds in a stack of GeO₂ on Ge(001) (model 2)"], "model": "The clean cell has 192 atoms and is 11.4 × 11.4 Å in the plane. It repeats 18 Å of Ge and 10 Å of amorphous GeO₂, with no vacuum. In the plane the Ge has r²SCAN's lattice constant (a = 5.677 Å). The film is one small, fully bonded network of about 3.7 g/cm³, which stands in for the glass. The channel's atoms with one, two and three bonds to O number 3, 6 and 1 at interface 1, and 3, 3 and 4 at interface 2. The cell is one of 48 networks that were annealed by switching bonds under a model of springs, with four H atoms on chosen sorts of site. The learned potential PET-MAD relaxed the lowest, and r²SCAN chose among eight for a low energy, a clean gap, a small field in the channel and a usual density. The cell was aged until 47 anneals and pushes with PET-MAD proposed nothing that r²SCAN put 0.01 eV lower. r²SCAN then relaxed its atoms and its period. A real interface has many local structures, and this is only one.", "method": "Plane-wave PAW DFT in our DFT code, with waves that fade out about a cutoff of 510 eV and end at 561, the one k-point (¼, ¼, ¼) and 0.01 eV of Gaussian smearing. The meta-GGA r²SCAN and the screened hybrid HSE06 each relaxed all the atoms, at a fixed lattice. The learned potential PET-MAD, which knows no charge, relaxed 11 starts of the bare defect and 13 with the passivant, and proposed their forms. Rough neutral single points, and then the relaxed states' orbitals, suggested which charges could be stable with the Fermi level between about -1.6 and 1.9 eV on HSE06's scale below. No charge past ±4 was tried, nor past ±2 in a cell that differs from the clean one only by an O atom or an added H. r²SCAN relaxed the likeliest forms, and any that were built by rule, with the charge +1, 0 or −1 when bare and 0 with the passivant. In each charge that the passivated one held, it also relaxed any new form among the lowest two that another learned potential found from those forms and 32 or more distortions. HSE06 relaxed the lowest of them, and further starts. Each charge's lowest state was then solved again with a free spin and a search for lower electronic states. A charge counts only if it stays at the defect, and its periodic images are removed by this study's own solution of Komsa and Pasquarello's model for layered dielectrics. The single points are only of the charges that HSE06 holds. So small a cell can't show a shallow level. A layer's band edges are calculated apart, in the same functional on a k-mesh, and lined up by the potential at its inner atoms. They are the bulk material's, and lack a thin layer's confinement, though a monolayer's are those of the lone sheet. A crystal's have r²SCAN's shift from spin–orbit coupling, which nothing else has, and a glass's lie in the tails of its bands. No energy has vibrations or temperature.", "known_errors": "Against 10 measured activation energies of H₂'s reaction with dangling bonds and of the H's loss, with zero-point terms, HSE06 was 0.35 eV off on average (16% of their size). That missed our marks, but beat predicting no change between like cases. The others' mean misses were: HISS 0.36 eV (17%), r²SCAN 0.39 eV (18%). At the Si and Ge of a channel, its barriers counted from H₂ in the gas were on average 0.33 eV too low (21%), and its energies to free an H atom 0.48 eV too high (18%). Some of the measured barriers count from H₂ dissolved in the oxide, which could move that first error by 0.1 eV (6%) either way. Those are all in Si, SiGe, SiC or SiO₂, and no other material's, passivant's or step's energy was checked. r²SCAN's anharmonic X–H stretches were on average 2.6% from 12 measured ones, some of them on free surfaces. That failed our check, as it did no better between like cases than predicting no change. Against 10 measured levels of dangling bonds at Si and SiC under SiO₂, HSE06 was 0.58 eV off on average (28% of the gap). That failed our check, as it did no better between like cases than predicting no change. On Si its +1/0 levels were on average 0.31 eV too low (28%), and its 0/−1 levels 0.13 eV too high (12%). On SiC those of a C adatom over a second-layer C, which may not be the measured centre, were 2.01 eV too high (62%). Against 46 measured levels of main-group defects in bulk crystals, placed in the middle of such stacks' channels, HSE06 gave a value for 43, and was 0.13 eV off on average (7% of the gap). That missed our marks, but beat predicting no change between like cases. Against 24 measured levels of transition metals placed likewise, HSE06 was 0.18 eV off on average (13% of the gap). That passed our check. Against 9 measured levels in insulators, which are less surely assigned, HSE06 gave a value for 7, and was 0.54 eV off on average (8% of the insulator's calculated gap), mostly too low. That missed our marks, but beat predicting no change between like cases. Against 36 measured valence offsets at insulators, HSE06 was 0.73 eV off on average (36% of their size), mostly too low. That missed our marks, but beat predicting no change between like cases. HSE06's isotropic hyperfine couplings were a median of 22% from 9 measured ones. That missed our marks, but beat predicting no change between like cases. This stack's HSE06 barrier for holes from Ge into amorphous GeO₂, as a mean over its interfaces, is 0.71 eV (18%) under the median of 3 laboratories' measurements, which span 0.9 eV. A 4×4 k-mesh moved r²SCAN's formation energies of seven defects by up to 0.03 eV (about 1%) in a stack on Si that is 12 Å wide, and a Si vacancy's by 0.18 eV (about 5%) in one of 11 Å. The search for forms had one round unless the method says two, and it can miss a lower one, above all in a glass. After one round, a harder search put some charge over 0.1 eV lower in r²SCAN in 18 of 70 random defects, by 0.55 eV on average (19% of those formation energies) and up to 1.3. After two, a third round did so in 8 of 50 others, by 0.47 eV on average (23% of those formation energies) and up to 1.0. A state with fewer than two unpaired electrons had our DFT code's light search for lower electronic states, and its standard one lowered none of 180 such states. In 139 defects, VASP's r²SCAN levels on the same structures differed by 0.02 eV on average (0.8% of the first layer's HSE06 gap). In 73 cases drawn at random, a wider search from another seed found a passivated form over 0.1 eV lower in r²SCAN for 21, by up to 3.44 eV (74% of its binding energy). In 69 cases, VASP's r²SCAN binding energy on the same structures differed by 0.03 eV on average (0.5%).", "notes": ["The passivated site is the clean stack's own, which was built round this H.", "In each charge the search preferred forms in which the passivant stays as a cap on that atom. One with other bonds can be lower.", "The lone interstitial: In HSE06's charge +1 it brings the new bonds Ge51–H193 and Ge60–H193. In HSE06's charge −1 it brings the new bond Ge50–H193.", "Bare: The defect may have further levels in its own layer's wider gap, since a charge whose orbital lies in the bands of Ge can't be kept on it here.", "With the passivant: No other charge was run, as no form had an orbital at the defect that could take one in that range. This cell can't show a shallow level.", "With the passivant: The defect may have further levels in its own layer's wider gap, since a charge whose orbital lies in the bands of Ge can't be kept on it here."], "conventions": "Edges, levels and orbitals count from each functional's own valence edge of Ge, where that layer comes nearest to the bare defect, though a lone interstitial inside that layer counts from the edge at its own place. A built-in field makes that edge vary with depth, which moves any energy that changes the charge. A binding energy is what it takes to remove the passivant, and a reaction energy is negative where passivation gives energy off. An energy at an edge or at mid-gap has the Fermi level there in Ge, and each defect in its lowest held charge. Atoms keep their numbers in the clean stack, added ones follow those, and z runs across the layers. Each near atom is at its periodic image nearest the defect, so a bond may cross the cell's edge. An IAO charge is an atom's charge in our DFT code's intrinsic atomic orbitals.", "band_edges_eV": {"HSE06": {"Ge": {"valence": 0.0, "conduction": 0.67}, "amorphous GeO₂": {"valence": -3.24, "conduction": 1.94}}, "HISS": {"Ge": {"valence": 0.0, "conduction": 0.93}, "amorphous GeO₂": {"valence": -3.73, "conduction": 2.55}}, "TASK": {"Ge": {"valence": 0.0, "conduction": 0.73}, "amorphous GeO₂": {"valence": -2.82, "conduction": 2.41}}, "r²SCAN": {"Ge": {"valence": 0.0, "conduction": 0.26}, "amorphous GeO₂": {"valence": -2.56, "conduction": 1.38}}, "G₀W₀ from HSE06, in the bulk crystal, on HSE06's scale, with no like correction to the defect's levels": {"known_error": "G₀W₀'s edges aren't shown to be better than the hybrids'.", "Ge": {"valence": -0.51, "conduction": 0.27}}}, "binding_energy_eV": {"against a free H atom": {"with both in charge 0": {"HSE06": 3.23, "HISS": 3.37, "r²SCAN": 3.24}, "at the valence edge": {"HSE06": 2.61, "HISS": 2.62, "r²SCAN": 2.93}, "at mid-gap": {"HSE06": 2.95, "HISS": 3.08, "r²SCAN": 3.06}, "at the conduction edge": {"HSE06": 2.94, "HISS": 3.1, "r²SCAN": 3.11}}, "against interstitial H, as found at one place 8.6 Å into the Ge": {"at the valence edge, where HSE06 gives that the charge +1": {"HSE06": 1.64, "r²SCAN": 1.99}, "at mid-gap, where HSE06 gives that the charge +1": {"HSE06": 2.3, "r²SCAN": 2.26}, "at the conduction edge, where HSE06 gives that the charge −1": {"HSE06": 1.98, "r²SCAN": 2.26}}}, "reaction_energy_at_mid-gap_eV": {"exchanging atoms with H₂ molecules": {"HSE06": -0.68, "HISS": -0.82, "r²SCAN": -0.73}}, "effect on the gap of Ge": {"bare, it has a deep level in the gap; with the passivant, it is neutral across the gap": ["HSE06", "HISS", "r²SCAN"]}, "lowest_held_charges_as_the_Fermi_level_rises_through_that_gap": {"bare": {"HSE06": ["+1", "−1"], "HISS": ["+1", "−1"], "TASK": ["+1", "0", "−1"], "r²SCAN": ["+1", "−1"]}, "passivated": {"HSE06": ["0"], "HISS": ["0"], "r²SCAN": ["0"]}}, "charge_transition_levels_eV": {"bare": {"+1/0, which are never the lowest together in HSE06": {"HSE06": 0.62, "HISS": 0.75, "TASK": 0.18, "r²SCAN": 0.31}, "+1/−1": {"HSE06": 0.5, "HISS": 0.7, "TASK": 0.22, "r²SCAN": 0.22}, "0/−1, which are never the lowest together in HSE06": {"HSE06": 0.38, "HISS": 0.66, "TASK": 0.26, "r²SCAN": 0.14}}, "passivated": "No deep level was found."}, "agreement_of_the_functionals": {"spread_of_the_binding_energy_at_mid-gap": "0.13 eV, or 4% of HSE06's binding energy", "all_give_the_reaction_with_the_elements_one_sign": true, "all_give_one_effect_on_the_gap": true}, "bare_at_mid-gap_in_HSE06": [{"charge": "+1", "net_spin_moment_mu_B": 0, "atoms": [{"atom": "Ge99", "bonds_angstrom": {"O133": 1.722, "O165": 1.762, "O138": 1.945, "Ge96": 2.444}, "bond_angles_degrees": [83.7, 103.8, 105.9, 112.7, 117.7, 128.2], "iao_charge": 1.19, "iao_charge_in_the_clean_stack": 0.96}], "new_bonds_angstrom": {"Ge99–O138": 1.94}, "largest_move_of_a_host_atom_angstrom": {"within 5 Å": 1.14, "beyond": 1.03}, "included_correction_for_periodic_images_eV": 0.05}], "passivated_in_HSE06": [{"charge": "0", "net_spin_moment_mu_B": 0, "atoms": [{"atom": "Ge99", "bonds_angstrom": {"H100": 1.524, "O133": 1.764, "O165": 1.767, "Ge96": 2.447}, "bond_angles_degrees": [95.7, 105.2, 106.9, 114.1, 116.6, 118.0], "iao_charge": 0.96, "iao_charge_in_the_clean_stack": 0.96}, {"atom": "H100", "bonds_angstrom": {"Ge99": 1.524}, "iao_charge": -0.05, "iao_charge_in_the_clean_stack": -0.05}], "distances_across_the_defect_angstrom": {"Ge99–H100": 1.52}, "largest_move_of_a_host_atom_angstrom": {"within 5 Å": 0.01, "beyond": 0.01}, "included_correction_for_periodic_images_eV": 0.0, "near_atoms_angstrom": {"Ge99": [-0.08, -0.36, -0.67], "H100": [0.08, 0.36, 0.67], "O165": [1.55, -0.91, -1.08], "O133": [-1.1, -1.8, -0.59], "O135": [-2.79, 0.1, 0.6], "Ge96": [-1.38, 0.78, -2.39], "O166": [2.3, -1.12, 1.81], "Ge130": [-1.15, -2.91, 0.73], "O154": [2.38, 2.05, 0.89], "O140": [0.41, -3.1, 1.45], "O172": [-2.51, 1.9, -1.54], "O185": [-0.02, 3.22, 1.46], "Ge115": [-2.73, -0.57, 2.2], "Ge126": [1.95, -2.06, -2.34], "Ge108": [1.3, -2.24, 2.69], "Ge119": [1.4, 3.45, 0.5], "O144": [-1.95, 0.63, 3.16], "O138": [0.39, -2.74, -2.78], "O189": [0.36, -1.22, 3.75]}}], "hydrogen's_vibrations_in_r²SCAN": {"charge": "0", "stretches_with_only_that_bond's_atoms_moving_per_cm": [{"bond": "Ge99–H100", "length_angstrom": 1.525, "with_H": {"harmonic": 2135, "anharmonic_fundamental": 2068}, "with_D": {"harmonic": 1521, "anharmonic_fundamental": 1487}}], "harmonic_modes_of_its_H_with_all_other_atoms_held_per_cm": [637, 726, 2121], "their_zero_point_energy_eV": {"H": 0.216, "D": 0.153}}, "run_times": ["r²SCAN relaxation in our DFT code, 41 runs (191 to 193 atoms): 68 to 2,062 s each on 16 vCPUs (AMD EPYC, AMD EPYC 9755, Intel Xeon, Intel Xeon 6975P-C).", "search of the defect's forms with the learned potential PET-MAD, 4 runs (191 to 193 atoms): 110 to 178 s each on 16 vCPUs (AMD EPYC, Intel Xeon).", "r²SCAN single point with a search for lower states in our DFT code, 8 runs (191 to 193 atoms): 164 to 675 s each on 16 vCPUs (AMD EPYC, Intel Xeon, Intel Xeon 6975P-C).", "r²SCAN rough single points on the proposed forms in our DFT code, 10 runs (191 to 193 atoms): 107 to 364 s each on 16 vCPUs (AMD EPYC, AMD EPYC 9755, Intel Xeon).", "HSE06 relaxation in our DFT code, 11 runs (191 to 193 atoms): 273 to 1,228 s each on 32 vCPUs (AMD EPYC, AMD EPYC 9755, Intel Xeon).", "HSE06 single point with a search for lower states in our DFT code, 4 runs (191 to 192 atoms): 39 to 55 s each on one H200.", "HISS single point with a search for lower states in our DFT code, 4 runs (191 to 192 atoms): 54 to 67 s each on one H200.", "TASK single point with a search for lower states in our DFT code, 4 runs (191 to 192 atoms): 150 to 460 s each on 16 vCPUs (AMD EPYC, Intel Xeon).", "relaxations with a learned potential, and not DFT, 7 runs (192 to 193 atoms): 5 to 10 s each on one shared H100.", "HSE06 single point with a search for lower states in our DFT code, 4 runs (192 to 193 atoms): 742 to 1,430 s each on 32 vCPUs (AMD EPYC, Intel Xeon).", "HISS single point with a search for lower states in our DFT code (192 atoms): 2,534 s on 32 vCPUs (Intel Xeon).", "r²SCAN displacements of hydrogen in our DFT code (192 atoms): 955 s on 16 vCPUs (Intel Xeon 6975P-C)."]}